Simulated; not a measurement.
{"formula": "FeCuSb", "space_group": "R3m", "property": "magnetic ground state among collinear orders", "method": {"name": "r²SCAN", "program": "dft", "known_error": "On metals of V to Ni other than oxides and halides in our tests, it told rightly whether a magnet has a net moment or is an antiferromagnet in 82 of 96, made strong magnets' net moments 14% too large on average, and gave moments to 13 of 22 that have no magnetic order. Its competing phases and elements may have used any of our builds. Put on one zero, their energies agreed within 0.13 meV per atom in nine of ten, but about one magnetic run in fifty ended in another state."}, "notes": ["The moments are spins alone, and a site's is that within a sphere whose radius is about 0.4 of its atom's shortest bond.", "A label such as Fe1 counts that element's sites, in the structure's order.", "The values with spin–orbit coupling rest on a further run, with no atom moved and the spins started along c. All the others leave it out.", "Moments that are too large can reverse the polarisation's sign, as they do in iron.", "r²SCAN puts the magnetic metals Cr, Fe and Co too low in energy beside many of their compounds, so one that has been made can seem unstable, most of all where that element is among its competing phases.", "In our tests r²SCAN made most magnetic metals' net moments too large, a few by over half. A weak moment can be several times too large, and even a large one may not be real."], "caution": "Some of these results are doubtful; see the notes after them.", "structure": {"cell": {"a": 4.139, "c": 20.225}, "sites": [["Fe", "3a", 0, 0, 0], ["Fe", "3a", 0, 0, 0.3668], ["Cu", "3a", 0, 0, 0.4956], ["Cu", "3a", 0, 0, 0.6221], ["Sb", "3a", 0, 0, 0.2338], ["Sb", "3a", 0, 0, 0.7553]], "relaxed_in": "r²SCAN", "starting_structure": "a calculated one from the Alexandria database"}, "values": {"magnetic_order": "ferromagnetic", "kind_of_order_is_decided_in_this_method": true, "net_moment_μB_per_formula_unit": 2.77, "magnetisation_T": 0.65, "site_moments_μB": {"Fe1": 3.02, "Fe2": 2.47, "Cu2": 0.04}, "spin_polarisation_at_fermi_level_percent": -26, "with_spin_orbit": {"sizes_of_spin_moments_μB": {"Fe": {"from": 2.43, "to": 3.0}}, "net_spin_moment_μB_per_formula_unit": 2.7}, "without_it_on_the_same_k_points": {"sizes_of_spin_moments_μB": {"Fe": {"from": 2.42, "to": 3.0}}, "net_spin_moment_μB_per_formula_unit": 2.69}, "list_of_orders": [{"order": "parallel spins", "energy_meV_per_magnetic_atom": 0}, {"order": "spins opposed in none of the Fe1–Fe2 pairs at 2.48 Å and all at 6.52 Å", "energy_meV_per_magnetic_atom": 11.2}, {"order": "spins opposed in 1/6 of the Fe1–Fe2 pairs at 2.48 Å and 5/6 at 6.52 Å", "energy_meV_per_magnetic_atom": 29}, {"order": "spins opposed in 1/3 of the Fe1–Fe2 pairs at 2.48 Å and 2/3 at 6.52 Å", "energy_meV_per_magnetic_atom": 53}, {"order": "spins opposed in all of the Fe1–Fe2 pairs at 2.48 Å and all at 6.52 Å", "energy_meV_per_magnetic_atom": 305}]}, "measured": ["Measured on CuFeSb (P4/nmm): saturation moment per atom 0.5667 μB (polycrystal, 2 K, SQUID magnetometry)."], "ground_state": {"method": "r²SCAN", "program": "dft", "energy_above_hull_meV_per_atom": 97}, "notes_on_the_results": {"notes": ["By their coarse meshes of k-points, the list's energies can be several meV off.", "The polarisation is averaged over about 0.1 eV, and is negative since it favours the minority spin.", "This is the lowest state found from 11 collinear starts. The list's distances and energies, per Fe, are from rougher runs with fewer k-points, on the structure relaxed from parallel spins. With the two compared states relaxed and with the full k-points, the best other state lies 14.4 meV per Fe higher. The list leaves out further states, from +64 up."]}}